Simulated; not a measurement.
{"formula": "ZrRhZn", "space_group": "Cmcm", "property": "plasma frequency and Fermi velocity", "method": {"name": "r²SCAN", "program": "The DFT code and BoltzTraP2 26.3.1", "known_error": "In our tests on 28 metals, its plasma frequencies missed the measured ones by 13% in the median and were mostly too high, most of all in the magnets Fe and FeSn, at 1.7 and 2.6 times the measured."}, "notes": ["BoltzTraP2 interpolated the bands from 855 irreducible k-points. The sums over the Fermi surface are at 300 K, without spin–orbit coupling. The plasma frequency is Drude's, unscreened. All electrons are taken to have one mean free path λ, which isn't calculated. Correlations that make electrons heavier are left out."], "values": {"plasma_frequency_eV": 4.79, "rms_fermi_velocity_1e5_m_per_s": 5.54, "resistivity_times_mean_free_path_1e-16_ohm_m2": 13.2, "lowest_plasma_frequency_eV": 3.68, "highest_plasma_frequency_eV": 5.7, "resistivity_times_mean_free_path_along_best_axis_1e-16_ohm_m2": 10.5, "resistivity_times_mean_free_path_along_worst_axis_1e-16_ohm_m2": 20.4}, "structure": {"cell": {"a": 4.224, "b": 9.14, "c": 5.219}, "sites": [["Zr", "4c", 0, 0.2897, 0.25], ["Rh", "4c", 0, 0.5992, 0.25], ["Zn", "4a", 0, 0, 0]], "relaxed_in": "r²SCAN", "starting_structure": "a calculated one, made by putting other elements into a structure from the Materials Project or the Crystallography Open Database and relaxing it with the learned potential PET-OMat"}, "ground_state": {"method": "r²SCAN", "program": "dft", "energy_above_hull_meV_per_atom": 0, "magnetic_order": "none"}, "notes_on_the_results": {"notes": ["The plasma frequency is 5.70 eV along a, 4.77 along c and 3.68 along b, with a root mean square of 4.79. On their own k-mesh, these sums have 0.48 states per eV and atom at the Fermi level.", "The resistivity times λ is 10.5 × 10⁻¹⁶ Ω m² along a, 12.0 along c and 20.4 along b, with a harmonic mean of 13.2."]}, "run_times": {"this_property": ["r²SCAN single point with band energies (6 atoms, 480 k-points, bands at 136 k-points): 16 s on 4 vCPUs (AMD EPYC).", "r²SCAN single point with band energies, 4 runs (6 atoms, 480 k-points): from 10 s to 13 s (both of those: bands at 320 k-points) on 16 vCPUs (AMD EPYC), summing to 47 s.", "BoltzTraP2, band interpolation and Boltzmann transport, 3 runs (6 atoms, 5 bands): from 9 s (136 irreducible k-points) to 15 s (855 irreducible k-points) on 4 vCPUs (AMD EPYC), summing to 33 s.", "Together these used 16 vCPU-minutes."]}}